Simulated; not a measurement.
{"formula": "Zr3Pd3Al2", "space_group": "P6_3/mcm", "property": "optical response and colour of a metal", "method": {"name": "r²SCAN", "program": "dft", "known_error": "In our tests on 21 metals, its reflectance near 633 nm missed the measured one by 4 percentage points in the median, but by 19 to 28 in copper, TiN and AuAl₂, and in an earlier test by 38 in VN."}, "notes": ["The spectrum is that of independent particles, without local fields or spin–orbit coupling. The free electrons' damping isn't calculated, but taken as 0.1 eV. The transitions between bands are smeared by 0.1 eV, and their lifetimes, which would smooth peaks and dips, are left out.", "A reflectance is a flat surface's at normal incidence, and the colour is that of its mirror reflection in daylight. They and ε are means over polarisations. The film is free-standing and has that mean ε, and the sunlight is AM1.5G. The sphere is far smaller than the wavelength, and a value for a range is a mean over photon energy.", "The lowest plasmon is taken as the first energy at which ε₁ rises through zero with an ε₂ under 2, or under 5 if that zero is sharp. The strongest peak of energy loss can lie far higher. Over 8 eV ε₁ often grazes zero, so the plasmon can be many eV wide, and another zero could have counted. Its energy hasn't been tested against measurement."], "values": {"unscreened_plasma_energy_of_free_electrons_eV": 2.84, "least_unscreened_plasma_energy_over_polarisations_eV": 2.25, "polarisation_of_plasmon_and_onset": "along c", "lowest_plasmon_eV": 15.45, "interband_onset_eV": null, "reflectance_percent": {"450 nm": 53, "550 nm": 57, "633 nm": 57, "650 nm": 56}, "permittivity_at_633_nm": {"ε1": 2.7, "ε2": 27}, "interband_ε2": {"0.5 eV": 53, "0.75 eV": 42, "1 eV": 40, "1.25 eV": 27, "1.5 eV": 22, "2 eV": 27, "3 eV": 13, "5 eV": 9.7}, "colour_CIELAB": {"L*": 80, "a*": 0, "b*": 3, "C*": 3}, "sunlight_absorbed_by_an_opaque_piece_percent": 42, "daylight_through_a_10_nm_film_percent": 19, "width_of_hyperbolic_range_eV": 0.0, "absorption_of_a_small_sphere_in_water_um2_per_um3": {"400 to 700 nm": 15, "700 to 1350 nm": 4.5}, "mean_interband_ε2_from_800_to_2500_nm": 36}, "structure": {"cell": {"a": 7.896, "c": 5.295}, "sites": [["Zr", "6g", 0.2536, 0, 0.25], ["Pd", "6g", 0.5973, 0, 0.25], ["Al", "4d", "1/3", "2/3", 0]], "relaxed_in": "r²SCAN", "starting_structure": "a calculated one from the Alexandria database"}, "ground_state": {"method": "r²SCAN", "program": "dft", "energy_above_hull_meV_per_atom": 30, "magnetic_order": "none"}, "notes_on_the_results": {"notes": ["The free electrons' plasma energy is 2.84 eV (2.2 across c and 3.7 along c). The plasmon is given for light polarised along c, where the crystal conducts best. That polarisation's ε₁ first rises through zero at 2.43 eV, but with an ε₂ of 11 that is too damped to count as a plasmon. The lowest zero that is sharp, or has little loss, is the plasmon at 15.45 eV.", "Up to 8 eV, the mean ε₂ of the transitions between bands has a local peak of 13 at 4.3 eV. For light polarised along c, the ε₂ of the transitions between bands is already over 1 at 0.3 eV, the lowest energy that is looked at, so no onset is given. A clear window, in which it stays under 1 just above the plasmon, is looked for only where the plasmon lies under 5 eV.", "At 633 nm, by axis, ε is 4.6 + 34i across c and −1.1 + 14i along c. Depending on the polarisation, it reflects 60% across c and 50% along c, a contrast of 10 points.", "The absorption of a small sphere of it in water has no strong, clear peak between 0.5 and 5 eV, but rises to 55 μm² per μm³ by 5 eV. The sphere's plasmon needs ε₁ near −3.5 and a small ε₂.", "From 0.38 eV to 2.12 eV, ε₁ is negative for one polarisation and positive for another, and that is the widest of several such stretches. But to count as hyperbolic it has to be larger in size than ε₂ in both, and no such range is 0.05 eV wide. Within that stretch it comes nearest at 1.52 eV, where ε is 14 + 26i across c and −11 + 16i along c."]}, "run_times": {"this_property": ["r²SCAN single point with independent-particle optics (16 atoms, 288 k-points, 242 bands, k·p interpolation between the k-points): 3.8 min on 4 vCPUs (Intel Xeon)."]}}